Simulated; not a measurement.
{"formula": "Sc3HfIn4", "space_group": "Pmma", "property": "plasma frequency and Fermi velocity", "method": {"name": "r²SCAN", "program": "The DFT code and BoltzTraP2 26.3.1", "known_error": "In our tests on 28 metals, its plasma frequencies missed the measured ones by 13% in the median and were mostly too high, most of all in the magnets Fe and FeSn, at 1.7 and 2.6 times the measured."}, "notes": ["BoltzTraP2 interpolated the bands from 675 irreducible k-points. The sums over the Fermi surface are at 300 K, without spin–orbit coupling. The plasma frequency is Drude's, unscreened. All electrons are taken to have one mean free path λ, which isn't calculated. Correlations that make electrons heavier are left out.", "These are the figures of the magnetic order that is given, and can change much with that order.", "The remaining notes are on the crystal's structure and ground state.", "r²SCAN can give a metal moments that are too large, or that the real one lacks, and can choose the wrong order."], "caution": "The crystal's structure or ground state is in some doubt; see the notes after the results.", "values": {"plasma_frequency_eV": 2.68, "rms_fermi_velocity_1e5_m_per_s": 3.42, "resistivity_times_mean_free_path_1e-16_ohm_m2": 27.0, "lowest_plasma_frequency_eV": 2.42, "highest_plasma_frequency_eV": 2.93, "resistivity_times_mean_free_path_along_best_axis_1e-16_ohm_m2": 24.4, "resistivity_times_mean_free_path_along_worst_axis_1e-16_ohm_m2": 31.9, "spin_polarisation_of_current_percent": -26}, "structure": {"cell": {"a": 10.259, "b": 6.4, "c": 5.381}, "sites": [["Sc", "2a", 0, 0, 0], ["Sc", "2e", 0.25, 0, 0.343], ["Sc", "2f", 0.25, 0.5, 0.3434], ["Hf", "2b", 0, 0.5, 0], ["In", "4h", 0, 0.251, 0.5], ["In", "4k", 0.25, 0.2513, 0.8485]], "relaxed_in": "r²SCAN", "starting_structure": "a calculated one from the Alexandria database"}, "ground_state": {"method": "r²SCAN", "program": "dft", "energy_above_hull_meV_per_atom": 43, "magnetic_order": "ferromagnetic", "kind_of_order_is_decided_in_this_method": false}, "notes_on_the_results": {"notes": ["The plasma frequency is 2.93 eV along b, 2.67 along a and 2.42 along c, with a root mean square of 2.68.", "The resistivity times λ is 24.4 × 10⁻¹⁶ Ω m² along b, 25.9 along a and 31.9 along c, with a harmonic mean of 27.0.", "The mean plasma frequency is 1.63 eV for the majority spin and 2.12 eV for the minority spin, which add in squares. In these sums the two spins have 0.37 and 0.15 states per eV and atom, with root-mean-square velocities of 2.46 and 5.12 × 10⁵ m/s. With one relaxation time, the current's spin polarisation is 26%, in favour of the minority spin.", "The remaining notes are on the crystal's structure and ground state.", "The magnetic order is undecided, since the lowest states are too close to rank with confidence."]}, "run_times": {"this_property": ["r²SCAN single point with band energies, 7 runs (16 atoms, 256 k-points, spin-polarised): from 45 s (bands at 52 k-points) to 2.0 min (bands at 675 k-points) on 16 vCPUs, summing to 9.5 min.", "BoltzTraP2, band interpolation and Boltzmann transport, 4 runs (16 atoms): from 4 s (20 bands, 52 irreducible k-points) to 8 s (23 bands, 675 irreducible k-points) on 4 vCPUs (AMD EPYC), summing to 23 s.", "Together these used 2.6 vCPU-hours."]}}